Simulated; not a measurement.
{"formula": "Pb3O4", "space_group": "P4_2/mbc", "property": "point defect", "of": {"defect": "interstitial H"}, "method": {"name": "r²SCAN supercell at one k-point, searched from several starting structures in PBEsol, corrected for its size, and set against HSE06's band edges", "program": "VASP 6.6.1, with our DFT code for the band edges and the permittivity, and pydefect 0.10.1 for the correction", "known_error": "This sort of defect wasn't checked systematically, but donors' levels deeper than 0.1 eV were 0.4 eV from measured ones on average, and anion vacancies' 0.6 eV; formation energies were 0.5 eV off for Schottky and Frenkel pairs, nearly all in halides, and a like calculation of neutral oxygen vacancies was 0.8 eV off."}, "notes": ["Charges from +1 to −1 were calculated, in a supercell of 56 atoms whose images lie 11.1 Å apart. There, at one mean-value k-point, away from Γ, VASP relaxed 14 defect structures with PBEsol, and then, with r²SCAN, the best at each charge that the defect held. A relaxation stops, often at its first step in the second functional, once it is predicted to gain under 4 meV more in the first or 8 meV in the second, and that gain is counted. One that runs out of steps may have up to 50 meV left. The size correction (after Kumagai and Oba) uses a static permittivity of 14.4 to 16.2 by axis.", "Only its likeliest places were calculated, so a lower one may have been missed. Only the nearest neighbours are listed, so longer bonds may be left out.", "The remaining notes are on the crystal's structure and ground state.", "The gap in r²SCAN is typically 20 to 30% too narrow, by our tests."], "structure": {"cell": {"a": 8.902, "c": 6.631}, "sites": [["Pb", "4d", 0, 0.5, 0.25], ["Pb", "8h", 0.1453, 0.1641, 0], ["O", "8g", 0.3289, 0.8289, 0.25], ["O", "8h", 0.0945, 0.6342, 0]], "relaxed_in": "r²SCAN", "starting_structure": "a measured one from the Crystallography Open Database"}, "values": {"host_band_gap_eV": 2.09, "stable_charges": [1, -1], "transition_levels": [{"charges": "+1/-1", "above_valence_band_eV": 1.61, "below_conduction_band_eV": 0.48}], "formation_energy_with_fermi_level_at_valence_band_top_eV": {"+1": -0.58, "-1": 2.64}, "formation_energy_with_fermi_level_in_mid_gap_eV": 0.47, "growth_for_these_energies": {"chemical_potentials_from_elements_at_0_K_eV": {"H": -1.28}, "in_equilibrium_with": ["solid PbO from the Materials Project", "solid Pb₃O₂(OH)₂ from the Materials Project"]}}, "ground_state": {"method": "r²SCAN", "program": "our DFT code", "energy_above_hull_meV_per_atom": 0, "magnetic_order": "none"}, "notes_on_the_results": {"notes": ["Aligned by the mean electrostatic potential, HSE06's valence-band top lies 0.36 eV below r²SCAN's, and its conduction-band bottom 0.22 eV above r²SCAN's, whose gap is 1.50 eV with the supercell's settings. These values leave out spin–orbit coupling, which narrows the ground state's gap by 0.04 eV. Unless it is said below, a deep level stays put while those edges move, so its depth changes by that edge's shift.", "The level (+1/−1) takes more than one electron at once (negative U), and there the charge 0 lies 0.15 eV higher with its electron self-trapped (and its self-interaction taken out).", "At a charge of +1, it has 1 O at 0.97 Å. At a charge of −1, it has 1 O at 0.98 Å, and 2 O atoms have moved 0.8 Å towards it.", "By these energies the crystal can't form from O₂ at 1000 K and 1 bar (−1.10 eV for O), so the growth that needs the least of that gas is taken, whether or not it is the best. From H₂ gas at 1000 K and 1 bar, whatever else that would form, H⁺ costs −1.15 eV with the Fermi level at the valence-band top.", "The following capture's numbers are only for information, and aren't settled, since one of its two states is never stable. At a charge of 0 the defect can capture a hole from the valence-band top, which frees 1.76 eV. The atoms then move, by 3.5 amu^½ Å in mass-weighted distance, and give 1.03 eV to phonons, so the emission peaks at 0.72 eV. Of that relaxation, 0.23 eV is the correction for the cell's size, mostly for the ions' polarisation beyond it. The motion and its forces are only those within the cell. By the forces that set off that motion, the phonons' mean energy is 49 meV, and so the Huang–Rhys factor is 21. That makes the band 0.53 eV wide at half its height in the cold, and 0.62 eV at 300 K. The two states' parabolas cross 0.13 eV up, which is the classical barrier to capture without light. Any error in HSE06's gap passes into these energies. This capture is at the level (+1/0), 1.76 eV above the valence-band top and 0.33 eV below the conduction-band bottom. That isn't among the levels above, since the state at a charge of 0 misses being stable by 0.15 eV where it comes nearest. In that state the electron traps itself. 29% of its orbital is on one Pb, with 54% in all on five O nearby. The Pb's 6 bonds to O, of 2.13 to 2.35 Å, lengthen by between 0.12 and 0.17 Å, and its bond to Pb, of 3.28 Å, lengthens by 0.03 Å.", "H is bonded at −1 as it is at +1, so it isn't a hydride there, and the two electrons are on the host.", "With the Fermi level at the valence-band top, the formation energy is 1.18 eV at a charge of 0. By these runs that charge is never stable.", "Steam and hydrogen's other gaseous compounds are counted only as solids at 0 K, so in a crystal that hydrogen reduces easily the true formation energy is higher. With the Fermi level less than 0.58 eV above the valence-band top its energy is below zero, so it would form until it had pushed the Fermi level back."]}, "run_times": {"this_property": ["Our DFT code, r²SCAN single point (28 atoms, 16 k-points): 15 s on 4 vCPUs (Intel Xeon 6975P-C).", "Our DFT code, HSE06 single point (28 atoms, 16 k-points): 82 s on 16 vCPUs (AMD EPYC).", "Our DFT code, r²SCAN single point with band energies (28 atoms, 54 k-points, bands at 4 k-points): 45 s on 4 vCPUs (Intel Xeon Platinum 8375C).", "Our DFT code, r²SCAN DFPT Γ-point phonons, permittivity and Born charges with their ground state (28 atoms, 36 k-points, further k-points of its own for the field's response): 6.3 min on 4 vCPUs (Intel Xeon 6975P-C).", "pydefect, finite-size charge corrections, 21 runs: 2 to 5 s each on 4 vCPUs (Intel Xeon), summing to 54 s.", "Its runs, timed or not, include those on the perfect crystal, and any on an element, but not those behind its hull of competing phases."]}}